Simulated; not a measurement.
{"reaction": "InHEt2 → InHEt + Et", "what": "Loss of Et from diethylhydridoindium as a radical, in the gas", "ligands": {"Et": "ethyl"}, "about": "Each species is calculated as one uncharged molecule in vacuum, in its lowest form found, whatever its form in a real solid, liquid or vapour. Molecules are chosen to fill series, and some have never been made.", "series": ["Loss of Et from MHEt2 as a radical, in the gas", "Loss of X from InHX2 as a radical, in the gas", "Loss of Et from InEt2Z as a radical, in the gas", "Loss of Et from InEtₙH₃₋ₙ as a radical, in the gas"], "method": {"program": "The DFT code, in Gaussian basis sets, with all electrons and scalar relativity (X2C).", "structures": "Shapes, conformers and spins were searched with the learned potential OrbMol-v2. The lowest few of each spin were then relaxed in PBE0-D3(BJ), which also gave the harmonic vibrations. That used x2c-TZVPPall on C and H, and the energies' basis on other atoms.", "energies": "Single points on those structures, each with a search for lower electronic states, in x2c-TZVPPall (quadruple zeta from K on) with added diffuse functions, and with no counterpoise correction. Open shells are unrestricted, and so is a singlet where that lowers it. Each species has the spin that is lowest in ωB97M-V, which is the main method. ωB97M(2) is a double hybrid.", "CCSD(T)": "On restricted Hartree–Fock orbitals, in x2c-TZVPPall, plus MP2's change on going to x2c-QZVPPall with added diffuse functions. Hf to Hg instead have cc-pwCVTZ-PP and cc-pwCVQZ-PP, with core potentials. The valence is correlated, with any shells just under it, and the rest is frozen. It isn't extrapolated to a complete basis.", "thermal_terms": "An ideal gas at 1 bar, of rigid rotors with PBE0-D3(BJ)'s unscaled harmonic vibrations. The entropy of modes under about 100 cm⁻¹ is damped by Grimme's formula. Only one conformer counts, so entropies and free energies of floppy molecules are rough. All the methods share these terms, and the spin–orbit shift.", "charges_and_bond_orders": "Intrinsic charges and spin populations come from the DFT code's own form of intrinsic atomic orbitals, and bond orders are Wiberg–Mayer indices in similar orbitals.", "spin_orbit_coupling": "Its shift is that of self-consistent two-component PBE0, in a triple-zeta basis with spin–orbit core potentials on heavy atoms. A light degenerate radical has its first-order lowering instead, and a free F, Cl or Br atom has its hydride's shift plus that lowering (an atom's from the DFT code's built-in PBE atom)."}, "check_against_measurements": "This reaction counts as unchecked, as the check had too few cases like it. On 36 measured main-group bond enthalpies (nearly all to H, halogens or alkyls, and none of them to Ga or In), ωB97M-V is off by a mean of 10 kJ/mol (3.1%), and passes the marks that were set beforehand.", "check_of_the_search": "Of 139 random reactions that were searched again, with 2.5 times the effort and other random starts, 0 of 263 species and 2 of 32 saddles came out over 4 kJ/mol lower. The largest fall in a barrier was 41 kJ/mol (13%). The reaction enthalpies moved by a mean of 0.1 kJ/mol (0.04%). That leaves out 1 whose repeat hadn't ended.", "products_less_reactants": {"enthalpy_at_298_K_kJ_per_mol": {"ωB97M-V": 244.9, "PBE0-D3(BJ)": 230.3, "r²SCAN-D4": 213.1, "ωB97M(2)": 247.7, "CCSD(T)": 244.8}, "agreement": "The 5 values agree on its sign. They span 35 kJ/mol, or 14% of ωB97M-V's.", "its_parts_kJ_per_mol": {"ωB97M-V electronic energy": 258.4, "spin–orbit shift": -0.1, "PBE0-D3(BJ) zero-point energy": -16.6, "heating to 298 K": 3.1}, "PBE0-D3(BJ)_entropy_at_298_K_J_per_mol_K": 183, "ωB97M-V_Gibbs_energy_at_1_bar_kJ_per_mol": {"298 K": 190, "500 K": 151, "700 K": 112}, "D3(BJ)_dispersion's_part_of_PBE0's_value_kJ_per_mol": 7.4}, "the_broken_bond_in_PBE0-D3(BJ)": {"ligand": "Et", "distances_Å": {"In–C": 2.173}, "bond_order": 0.85, "relaxed_force_constant_N_per_m": 179, "ligand's_intrinsic_charge_e": -0.31, "ligand's_Bader_charge_e": -0.39, "electronic_energy_to_part_the_unrelaxed_fragments_kJ_per_mol": 280, "their_relaxation_afterwards_kJ_per_mol": {"the rest": -1, "the ligand": -35}}, "ceilings_on_the_rate": {"method": "A rough ceiling, as no path was searched: the equilibrium constant, times the rate at which the two products would rejoin if every collision of hard spheres 5 Å across did so, and at most kT/h. A barrier to rejoining, a change of spin or the need to line up makes the real rate lower, perhaps by powers of ten. It's the forward rate alone, in the high-pressure limit, so a small molecule at a reactor's pressure can be far slower, and a surface far faster. The rates aren't checked against measurements, and an error of 10 kJ/mol changes one 8-fold at 300 °C. The methods share their entropies, whose error can be tenfold too, and isn't in the spread.", "200 °C": {"log10_of_the_rate_per_s": {"ωB97M-V": -7.4, "PBE0-D3(BJ)": -5.8, "r²SCAN-D4": -3.9, "ωB97M(2)": -7.7, "CCSD(T)": -7.4}, "spread_across_methods_in_powers_of_ten": 3.8, "in_ωB97M-V": {"set_by": "the products' parting", "ΔH_kJ_per_mol": 244, "log10_of_the_prefactor_of_exp(−ΔH/RT)_per_s": 19.6}}, "300 °C": {"log10_of_the_rate_per_s": {"ωB97M-V": -2.6, "PBE0-D3(BJ)": -1.3, "r²SCAN-D4": 0.3, "ωB97M(2)": -2.9, "CCSD(T)": -2.6}, "spread_across_methods_in_powers_of_ten": 3.2, "in_ωB97M-V": {"set_by": "the products' parting", "ΔH_kJ_per_mol": 244, "log10_of_the_prefactor_of_exp(−ΔH/RT)_per_s": 19.6}}, "400 °C": {"log10_of_the_rate_per_s": {"ωB97M-V": 0.7, "PBE0-D3(BJ)": 1.8, "r²SCAN-D4": 3.2, "ωB97M(2)": 0.5, "CCSD(T)": 0.7}, "spread_across_methods_in_powers_of_ten": 2.7, "in_ωB97M-V": {"set_by": "the products' parting", "ΔH_kJ_per_mol": 243, "log10_of_the_prefactor_of_exp(−ΔH/RT)_per_s": 19.5}}}, "species": [{"species": "InHEt2", "name": "diethylhydridoindium", "formula": "C4H11In", "spin": "singlet", "starts_relaxed": {"by the learned potential": 32, "by DFT, until clearly higher": 3}, "in_PBE0-D3(BJ)": {"bonds_to_the_centre": [{"ligand": "H", "count": 1, "distances_Å": {"In–H": 1.742}, "bond_order": 0.91, "relaxed_force_constant_N_per_m": 174, "ligand's_intrinsic_charge_e": -0.2}, {"ligand": "Et", "count": 2, "distances_Å": {"In–C": 2.172}, "bond_order": 0.85, "relaxed_force_constant_N_per_m": 180, "ligand's_intrinsic_charge_e": -0.3}], "angles_degrees": {"C–In–C": [120], "C–In–H": [119, 120]}, "centre's_charge_e": {"intrinsic": 0.8, "Bader": 1.16}, "dipole_moment_D": 0.71, "highest_filled_level_eV": -6.6, "orbital_gap_eV": 5.37, "zero_point_energy_kJ_per_mol": 351.8, "entropy_at_298_K_J_per_mol_K": 396, "strongest_harmonic_infrared_bands_[cm⁻¹,km/mol]": [[434, 72], [484, 88], [1748, 312], [3026, 121], [3109, 77]], "atoms_Å": "In 0.000 0.000 0.000; H -1.297 1.123 -0.298; C 1.102 -2.301 1.824; C -0.084 -1.354 1.696; H 2.045 -1.760 1.932; H 1.009 -2.961 2.693; H 1.207 -2.942 0.946; H -1.022 -1.912 1.616; H -0.189 -0.736 2.593; C 1.609 0.864 -2.562; C 1.713 -0.032 -1.335; H 1.465 1.911 -2.288; H 2.507 0.813 -3.185; H 0.763 0.587 -3.195; H 1.876 -1.075 -1.624; H 2.585 0.238 -0.730"}}, {"species": "InHEt", "name": "ethylhydridoindium", "formula": "C2H6In", "spin": "doublet", "⟨S²⟩_in_ωB97M-V": 0.754, "starts_relaxed": {"by the learned potential": 24, "by DFT, until clearly higher": 3}, "in_PBE0-D3(BJ)": {"bonds_to_the_centre": [{"ligand": "H", "count": 1, "distances_Å": {"In–H": 1.773}, "bond_order": 0.91, "relaxed_force_constant_N_per_m": 150, "ligand's_intrinsic_charge_e": -0.18}, {"ligand": "Et", "count": 1, "distances_Å": {"In–C": 2.207}, "bond_order": 0.88, "relaxed_force_constant_N_per_m": 144, "ligand's_intrinsic_charge_e": -0.26}], "angles_degrees": {"C–In–H": [119]}, "centre's_charge_e": {"intrinsic": 0.45, "Bader": 0.72}, "centre's_intrinsic_spin_population": 0.74, "dipole_moment_D": 0.86, "highest_filled_level_eV": -5.05, "orbital_gap_eV": 2.71, "zero_point_energy_kJ_per_mol": 179.4, "entropy_at_298_K_J_per_mol_K": 324, "strongest_harmonic_infrared_bands_[cm⁻¹,km/mol]": [[455, 80], [1156, 48], [1607, 445], [3027, 56], [3115, 37]], "atoms_Å": "In 0.000 0.000 0.000; H 0.576 0.299 -1.650; C 0.714 0.301 3.091; C 1.267 0.589 1.709; H -0.233 0.817 3.264; H 0.527 -0.765 3.239; H 1.404 0.620 3.879; H 2.218 0.075 1.536; H 1.455 1.657 1.560"}}, {"species": "Et", "name": "ethyl radical", "formula": "C2H5", "smiles": "[CH2]C", "spin": "doublet", "⟨S²⟩_in_ωB97M-V": 0.753}], "run_times": ["search over shapes, conformers and spins, with the learned potential OrbMol-v2, 3 runs (7 to 16 atoms): 14 to 79 s each on 4 vCPUs (AMD EPYC, Intel Xeon).", "PBE0-D3(BJ) relaxations and vibrations, in the DFT code (16 atoms): 97 s on 8 vCPUs (AMD EPYC).", "single points in four functionals, with PBE0's charges and bond orders, in the DFT code (16 atoms): 56 s on 8 vCPUs (AMD EPYC).", "PBE0-D3(BJ) relaxations and vibrations, in the DFT code, 2 runs (7 to 9 atoms): 20 to 331 s each on 4 vCPUs (AMD EPYC).", "single points in four functionals, with PBE0's charges and bond orders, in the DFT code, 2 runs (7 to 9 atoms): 19 to 90 s each on 4 vCPUs (AMD EPYC).", "PBE0 single points without and with spin–orbit coupling, in the DFT code, 3 runs (7 to 16 atoms): 6 to 36 s each on 4 vCPUs (AMD EPYC).", "CCSD(T) in a triple-zeta basis, and MP2 in a quadruple-zeta one, in the DFT code (16 atoms): 68 s on 16 vCPUs (AMD EPYC).", "CCSD(T) in a triple-zeta basis, and MP2 in a quadruple-zeta one, in the DFT code (9 atoms): 96 s on 8 vCPUs (AMD EPYC).", "CCSD(T) in a triple-zeta basis, and MP2 in a quadruple-zeta one, in the DFT code (7 atoms): 9 s on 4 vCPUs (AMD EPYC).", "PBE0-D3(BJ) single points of the two unrelaxed fragments, in the DFT code (9 atoms): 10 s on 4 vCPUs (AMD EPYC)."]}